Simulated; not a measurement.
{"formula": "Tm4Ni2InGe4", "space_group": "C2/m", "property": "surface energy and work function", "of": {"face": "(0 1 0)", "termination": "Tm4Ni2InGe4, with Tm4Ni2InGe4 at 2.08 Å beneath it as cut"}, "method": {"name": "r²SCAN on a slab", "program": "our DFT code", "known_error": "In our r²SCAN tests, work functions were 0.2 eV too low on average and up to 0.7 (37 faces of 16 crystals), and five elements' mean surface energies within 21% of measurement; compounds' are untested."}, "notes": ["The slab has no spin, so any moment that Ni would take up at the face is left out.", "The surface stress is rough: in our test on one face of a metal, it went from 0.8 to 1.9 N/m with the mesh and the thickness.", "The cut breaks 20.0 Tm–Ge (2.86 to 3.11 Å), 8.0 Tm–In (3.29 to 3.36 Å), 8.0 Tm–Ni (2.98 to 3.24 Å), 4.0 Ni–Ge (2.39 Å) and 2.0 Tm–Tm (3.43 Å) bonds per nm², for the two new faces together.", "The slab is bare and stoichiometric. A learned potential (PET-OMat) chose its cut and starting positions, from which r²SCAN relaxed it. A reconstruction may have been missed, and no other thickness was tried.", "The remaining notes are on the crystal's structure and ground state.", "Tm is calculated as trivalent, with its 4f electrons held in the core, so their moment and levels are left out. Its PAW file is pslibrary's, regenerated with an added f projector that was set by agreement with VASP."], "values": {"surface_energy_J_per_m2": 1.69, "work_function_eV": 4.01, "tensile_surface_stress_averaged_over_directions_N_per_m": 1.6, "outer_atoms_move_out_from_slab_middle_A": {"Tm": -0.04, "Ni": -0.2, "In": 0.01, "Ge": {"least": 0.08, "greatest": 0.19}}}, "structure": {"cell": {"a": 15.249, "b": 4.169, "c": 6.929, "beta": 108.68}, "sites": [["Tm", "4i", 0.3442, 0, 0.0623], ["Tm", "4i", 0.4072, 0, 0.6071], ["Ni", "4i", 0.2166, 0, 0.6455], ["In", "2a", 0, 0, 0], ["Ge", "4i", 0.065, 0, 0.6631], ["Ge", "4i", 0.2031, 0, 0.2698]], "relaxed_in": "r²SCAN", "starting_structure": "a measured one from the Crystallography Open Database", "slab": {"atoms": 55, "thickness_A": 10.4, "surface_cell": {"a": 6.93, "b": 14.59, "gamma": 81.9}}}, "ground_state": {"method": "r²SCAN", "program": "our DFT code", "energy_above_hull_meV_per_atom": 0, "magnetic_order_without_4f_moments": "none"}, "run_times": {"this_property": ["The learned potential PET-OMat, first guess at the structure, which DFT may not use (11 atoms): 10 s on 4 vCPUs (AMD EPYC).", "The learned potential PET-OMat, screening and relaxations of candidate slabs, 3 runs (at most 112 atoms): from 29 s (1 face) to 3.2 min (15 faces) on 16 vCPUs, summing to 4.7 min.", "Our DFT code, r²SCAN relaxation in a fixed cell, 4 runs (cell with vacuum): from 72 s (33 atoms, 27 k-points, 8 steps) to 2.4 min (55 atoms, 18 k-points, 7 steps) on 16 vCPUs (Intel Xeon), summing to 6.9 min.", "Our DFT code, r²SCAN single point, 8 runs: from 19 s (11 atoms, 1,024 k-points) to 1.8 min (22 atoms, 104 k-points, cell with vacuum) on 16 vCPUs, summing to 11 min.", "Together these used 6.0 vCPU-hours.", "These runs were for 4 cuts of its faces together."]}}